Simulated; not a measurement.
{"formula": "Rb2NaAl6F21", "space_group": "C2", "property": "point defect", "of": {"defect": "Nd on Na's site"}, "method": {"name": "HSE06 supercell at one k-point, with the atoms held where r²SCAN left them after a search in PBEsol, and corrected for its size, with the 4f electrons of Nd held in the core, as many as Nd³⁺ has", "program": "VASP 6.6.1, with our DFT code for the band gap and the permittivities, and pydefect 0.10.1 for the correction", "known_error": "This sort of defect wasn't checked systematically, but donors' levels deeper than 0.1 eV were 0.3 eV from measured ones on average, and anion vacancies' 0.5 eV; any level at which the 4f shell of Nd gains or loses an electron is missing, and so is any charge that needs one."}, "notes": ["The 4f electrons of Nd are held in the core, so any band edge, level or trapping that they would bring is left out.", "Only the nearest neighbours are listed, so longer bonds may be left out.", "The remaining notes are on the crystal's structure and ground state.", "The gap of a halide in r²SCAN is typically 25 to 35% too narrow, by our tests."], "caution": "Some of these results are doubtful; see the notes after them.", "structure": {"cell": {"a": 12.044, "b": 6.975, "c": 10.149, "beta": 113.2}, "sites": [["Rb", "4c", 0.1368, 0, 0.9067], ["Na", "2a", 0, 0.4787, 0], ["Al", "4c", 0.0635, 0.4651, 0.6909], ["Al", "4c", 0.1867, 0.2154, 0.31], ["Al", "4c", 0.1867, 0.716, 0.307], ["F", "2b", 0, 0.5127, 0.5], ["F", "4c", 0.0347, 0.6489, 0.2861], ["F", "4c", 0.0526, 0.2839, 0.3397], ["F", "4c", 0.1075, 0.2239, 0.1252], ["F", "4c", 0.1231, 0.4222, 0.8757], ["F", "4c", 0.1402, 0.717, 0.12], ["F", "4c", 0.1454, 0.9647, 0.3118], ["F", "4c", 0.1603, 0.2833, 0.6641], ["F", "4c", 0.1754, 0.6495, 0.712], ["F", "4c", 0.2308, 0.4656, 0.3133], ["F", "4c", 0.2305, 0.7045, 0.4989]], "relaxed_in": "r²SCAN", "starting_structure": "a measured one from the Crystallography Open Database"}, "values": {"host_band_gap_eV": 9.56, "stable_charges": [2, 1, 0], "further_charges_may_be_stable": true, "transition_levels": [{"charges": "+2/+1", "above_valence_band_eV": 7.73, "below_conduction_band_eV": 1.84}, {"charges": "+1/0", "above_valence_band_eV": null, "below_conduction_band_eV": null}]}, "ground_state": {"method": "r²SCAN", "program": "our DFT code", "energy_above_hull_meV_per_atom": 1, "magnetic_order": "none"}, "notes_on_the_results": {"notes": ["By its imaginary polar vibration the perfect crystal would distort at 0 K, and these numbers are for the undistorted form.", "Charges from +2 to 0 were calculated, in a supercell of 90 atoms whose images lie 10.1 Å apart. There, at one mean-value k-point, away from Γ, VASP relaxed eleven defect structures with PBEsol, and then, with r²SCAN, the best at each charge that the defect held. A relaxation stops, often at its first step in the second functional, once it is predicted to gain under 4 meV more in the first or 8 meV in the second, and that gain is counted. One that runs out of steps may have up to 50 meV left. The size correction (after Kumagai and Oba) uses a static permittivity taken as 4.8 to 11.6 by axis. In our DFT code's perturbation theory with r²SCAN a polar vibration is imaginary, at 26i cm⁻¹, so the crystal has no static permittivity of its own, and that vibration is taken as real and very soft.", "VASP then ran HSE06 on three of the defect's structures and on the perfect cell, with the atoms held. Those are the states that were stable in r²SCAN or might become so, and the hybrid hasn't tested any other charge. The valence-band top is the perfect cell's highest level, moved by r²SCAN's step from its k-point to the true top, and the gap of 9.6 eV is HSE06's by our DFT code.", "As the Fermi level rises through the gap, the defect's charge goes from +2 to +1, then 0. (+2/+1) lies 7.73 eV above the valence-band top and 1.84 eV below the conduction-band bottom. (+1/0) isn't settled: at a charge of 0, a further electron may well be held like the one before it, but this method can't show by how much. It isn't known whether the defect can turn negative.", "Counting from the valence-band top, the study from r²SCAN's energies, in the same gap, has (+2/+1) at 7.79 eV; (+1/0) at 9.50 eV.", "At a charge of +2, it has 8 F at 2.29 to 2.78 Å, where Na had 6 F at 2.27 to 2.34 Å. At a charge of +1, with one unpaired electron and 90% of the atoms' spin on one Nd, it has 6 F at 2.38 to 2.42 Å, where Na had 6 F at 2.27 to 2.34 Å.", "These further numbers aren't settled. By HSE06's own states, at +2, +1 and 0, (+1/0) lies 0.02 eV inside the conduction band.", "HSE06 often makes so wide a gap too narrow, by a few tenths of an eV or, in the widest, by over 2 eV, so levels may lie further from one edge or both than is given, and one just inside the true gap may be missed."]}, "run_times": {"this_property": ["Our DFT code, r²SCAN single point (30 atoms, 24 k-points): 17 s on 4 vCPUs (Intel Xeon).", "Our DFT code, HSE06 single point with band energies (30 atoms, 15 k-points, bands at 1 k-point): 96 s on 16 vCPUs (AMD EPYC).", "Our DFT code, r²SCAN single point with band energies (30 atoms, 63 k-points, bands at 4 k-points): 12 s on 16 vCPUs (AMD EPYC).", "Our DFT code, r²SCAN DFPT Γ-point phonons, permittivity and Born charges with their ground state (30 atoms, 24 k-points, further k-points of its own for the field's response): 72 s on 16 vCPUs (AMD EPYC).", "pydefect, finite-size charge corrections, 10 runs: 2 s each on 4 vCPUs, summing to 20 s.", "Its runs, timed or not, include those on the perfect crystal, and the semilocal search for the defect's structures."]}}